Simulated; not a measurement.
{"film": "amorphous In–Ga–Zn oxide (In:Ga:Zn = 2:1:1)", "defect": "a proton", "series": "Protons in whole cells of amorphous In–Ga–Zn oxides, from film to film", "method": "Plane-wave PAW DFT in our DFT code, at the one k-point (¼, ¼, ¼) and at the film's own fixed lattice. r²SCAN found the structures, with the middle of a smooth cutoff at 330 eV in the searches and then at 540 eV. HSE06, DD-PBE0 and HISS are single points at those structures, at 510 eV. DD-PBE0 has 1/ε∞ = 0.267 of exact exchange, by the film's calculated ε∞, and HISS is a double range-separated hybrid. An even number of electrons was relaxed without spin, and then tested for a lower magnetic state in r²SCAN, but not in the hybrids. \"HSE06, relaxed\" has each structure converged again in HSE06. The search alone was at the k-point (½, ½, ½). A site is named by the metals about its O in the perfect film. The proton was relaxed from three starts on every O, and from more on the lower ones, with no anneal of the film. The hydride was relaxed in holes throughout the cell, and again about the lowest. A minimum or a hop wasn't kept if its atoms that move over 0.5 Å are 20 or more, and form a chain across the cell, and so join their own images. A glass can relax for good when it's disturbed. So at low or limiting minima the defect was undone and the film relaxed, and any gain of over 0.05 eV was added back there, and at each minimum that is nearer to that film than to the first. That test can miss a gain, so a low site may still owe some of its depth to one. It can also find a gain that a form hadn't taken, which puts that form too high. At −1, H was also searched throughout the cell as a hydroxyl beside two electrons that metals trap, mostly by drawing two metals together as the O between them made way. That search was at (¼, ¼, ¼), and passed over any form whose undoing left the glass itself lower. Each such form has its own correction for images. It had no hops, so how fast it arises is unknown. Hops between those minima were then tried in rounds, the likeliest to carry the flow first, by nudged elastic bands or from guessed saddles, and each saddle was converged and relaxed down both sides. It gets the lesser of their gains, and lies no lower than either. A converged elastic band also joins its own ends, at its top, and a low one that failed to was run longer, with twice the images. A band can step over a narrow saddle or a gain, or pass through a minimum or a hop that spans the cell, and so may join its ends too low. The search paired only minima whose O lie within 3.5 Å in the perfect film, and tried at most two hops between two O. But the film can shift two O together, so a last stage also allowed pairs whose O lie further apart, and any hop that was guessed to be low. It tried those that were likely to lower the way across, in up to six rounds. The long-range barrier is the top of the lowest way that was found from a site to its own periodic image, over the cell's lowest site, without the zero-point energy. The diffusivity D is that of one defect in equilibrium on the whole periodic network, as the mean of three axes. The search aims at the lowest way in any direction, so D is often that of one channel, which repeats from cell to cell. Rates are from harmonic transition-state theory with quantum modes and no thermal expansion, times Skodje and Truhlar's tunnelling factor for a parabolic barrier. A prefactor is one saddle's rate divided by exp(−barrier/kT), so it includes the zero-point energy, which the barrier leaves out. Every method's rate has r²SCAN's prefactor, in which any other mode within 15 cm⁻¹ of zero counts as 15. The modes are the whole cell's, at the search's settings. A site's share of the time includes its vibrations' free energy, and a rate from the lowest site counts only for that site's share. Only the sites and saddles that matter most were converged at 540 eV, and have their own hybrids and modes. The rest keep the search's energies, moved as those moved on average, though a hybrid can reorder them by a few tenths of an eV. A linear fit of ours, of the hybrids' energies to interatomic distances, then picked any further minima of charge +1 that a hybrid might put under the lowest, and up to three of those were converged too. One was passed over if it lay in another relaxed film, or if its own or a neighbour's undoing showed a gain in r²SCAN, or by that fit one of over half its depth in a hybrid. No value is the fit's. It also picked saddles to converge, where their assumed heights made a hybrid's way across seem too low or too high. A step's free energy is never taken as lower than that of either end. Where unconverged minima more than halved D in that way, the weightiest were converged too. A missed hop would make D too low, and a missed deeper site too high. A real film also has rarer and deeper sites than one cell, and other defects that trap, so fewer defects should move more slowly there. A formation energy has the Fermi level at the same method's conduction edge, with the atoms at rest, counts O from ½O₂ and H from ½H₂, and has Kumagai and Oba's correction for a charge's images, as the mean over the cell's converged structures at that charge. The level is the Fermi level at which the lowest forms that were found at the two charges tie, wherever they lie in the cell. It's counted from that edge, so one in the gap is negative. D at the edge is for the Fermi level at the conduction edge, if the proton freely becomes the cell's lowest hydride or, where that was searched, its lowest hydroxyl beside two trapped electrons, which are assumed not to move. It counts H's own three modes in each. A hydride can in fact hop, which may raise it by several decades where the (+1/−1) level is in the gap, while a lower form at −1 would lower it. In, Ga and Zn count as bonded to O within 2.65, 2.35 and 2.5 Å, and to H within 2.45, 2.2 and 2.25. A bond to O is broken or made if it passes that by 0.15 Å on both sides.", "film's_making": "The film is modelled by 8 cubic, periodic and stoichiometric cells of 171 atoms, with no surface and no hydrogen of their own. A learned potential cooled each from a melt, at 10 K/ps from 1,900 to 700 K, at no pressure. r²SCAN relaxed the cells to zero pressure, though a cube keeps a shear stress of about 1 GPa, and aged them: it put a vacancy (neutral, and +2) or a proton at each O, or a hydride beside each metal atom, relaxed, undid that and relaxed again, and kept any form that was over 0.04 eV lower with no O–O or metal–metal bond. A wider search can still find lower ones. A sputtered or ALD film isn't made so, and its structure may differ.", "known_errors": "In six cells of different compositions, r²SCAN's search went on with more starts at every O and about 70% more hops, but within its limits on which minima it pairs. That moved the barrier by at most 0.04 eV (3%), and D at 300 °C by at most 0.4 of a decade. An anneal by a learned potential, of 32 ps at up to 900 K, then led to a deeper site in two, by 0.12 and 0.18 eV (9 and 15% of the barrier, and about a decade in D), or in all six, by up to 0.5, if changes that span the cell count. In 14 cells the lowest site and the two weightiest saddles were converged again in a cell eight times as large, in r²SCAN at the lower cutoff and with no new search. The heights of 27 saddles moved by 0.12 eV (root mean square; 9% of the mean barrier), and by up to 0.3, while 1 didn't converge. None of those cells was of lowered density. Some of a site's depth in a hybrid may be a gain of the film's that r²SCAN lacks. The remaining tests were of single hops in such films. At the full cutoff and with opposite finite differences, 12 hops' r²SCAN prefactors moved by 0.08 of a decade (root mean square; 20%), but the harmonic approximation itself wasn't tested. At the same structures, 31 r²SCAN barriers differed in VASP by 0.05 eV (root mean square; 6%). Against the RPA at the same structures, 36 barriers of defects with H were on average 12% lower in r²SCAN, and 7 to 8% in HSE06 and DD-PBE0, while HISS's scattered by 12%. For 24 of bare vacancies, the root mean square difference was 5% in HSE06 and DD-PBE0, 10% in r²SCAN and 14% in HISS.", "lab_check": "For H⁺ in crystalline In₂O₃, HSE06's diffusivity at 450 °C was 6 times the measured one, within our bar of 30 times, but its activation energy was 44% (0.21 eV) too high, which misses our bar of 25%. In amorphous InGaZnO₄, HSE06's diffusivity (a geometric mean of eight cells) was off from four measured ones by a factor of 12 (from the logarithms' root mean square), within the bar of 30, being about 12 times too low at 100 °C and 19 times too high at 400. Its activation energy was 54% (0.44 eV) over the slope through those four, which misses the bar of 25%, and the other methods' were 46 to 68% over. The search was widened after the first comparison, in which HSE06 had a factor of 14 and 61%. The four are from one study, by way of a later paper's figure, of films rich in H whose ratio we took to be 1:1:1, and don't lie on one line: deuterium's slope up to 200 °C is 0.89 eV, and H's from 300 °C is 1.29. In crystalline ZnO, where we set no bar as measured slopes disagree, HSE06's diffusivity at 300 °C was about 85 times two measured ones, which traps may lower. Models of films' anneals and transistors' drift that were built on like calculations have missed their tests against measurements.", "cell": {"name": "cell 6", "atoms": "In36 Ga18 Zn18 O99", "side_Å": 13.0, "film's_density_g/cm³": 6.1, "defects_per_cm³": "5e+20"}, "search": "444 relaxations and 371 tried hops (11 of them in the last stage) gave 298 minima and 268 saddles that were kept. Of those, 6 sites and 9 tops were converged at 540 eV and kept, which in r²SCAN at 300 °C have 99% of the defect's time and 68% of the resistance. The main ones are given.", "lowest_sites": [{"site": "O 127 (GaZn2)", "hydrogen": [{"nearest_O_Å": 0.995, "next_O_Å": 1.6, "between_those_O_Å": 2.48, "nearest_O's_metals": "Zn at 1.98 Å (4 O), Zn at 2.03 Å (4 O), Ga at 2.09 Å (5 O)", "Bader_charge_e": 0.62}], "film's_change": {"furthest_move": "Ga by 0.47 Å", "bonds_made": "1 Ga–O"}, "over_the_lowest_eV": {"r²SCAN": 0.0, "HSE06": 0.0, "DD-PBE0": 0.0, "HISS": 0.03, "HSE06, relaxed": 0.0}, "share_of_the_defect's_time_in_r²SCAN": {"100 °C": "2%", "400 °C": "1%"}}, {"site": "O 87 (In3)", "hydrogen": [{"nearest_O_Å": 0.973, "next_O_Å": 2.29, "between_those_O_Å": 3.16, "nearest_O's_metals": "In at 2.21 Å (6 O), In at 2.25 Å (5 O), In at 2.42 Å (6 O)", "Bader_charge_e": 0.59}], "film's_change": {"furthest_move": "O by 0.52 Å", "move_over_0.5_Å": "1 O"}, "over_the_lowest_eV": {"r²SCAN": 0.02, "HSE06": 0.12, "DD-PBE0": 0.13, "HISS": 0.16, "HSE06, relaxed": 0.12}, "share_of_the_defect's_time_in_r²SCAN": {"100 °C": "38%", "400 °C": "27%"}}, {"site": "O 81 (In2Ga)", "hydrogen": [{"nearest_O_Å": 1.006, "next_O_Å": 1.59, "between_those_O_Å": 2.58, "nearest_O's_metals": "Zn at 2.10 Å (4 O), In at 2.21 Å (5 O), In at 2.28 Å (5 O)", "Bader_charge_e": 0.63}], "film's_change": {"furthest_move": "O by 0.92 Å", "move_over_0.5_Å": "2 O, 1 Ga and 1 Zn", "bonds_broken": "1 Ga–O and 1 Zn–O", "bonds_made": "1 In–O, 1 Ga–O and 1 Zn–O"}, "over_the_lowest_eV": {"r²SCAN": 0.08, "HSE06": 0.25, "DD-PBE0": 0.28, "HISS": 0.49, "HSE06, relaxed": 0.25}, "share_of_the_defect's_time_in_r²SCAN": {"100 °C": "28%", "400 °C": "29%"}}, {"site": "O 93 (In3Zn)", "hydrogen": [{"nearest_O_Å": 0.973, "next_O_Å": 1.84, "between_those_O_Å": 2.69, "nearest_O's_metals": "In at 2.12 Å (5 O), In at 2.19 Å (5 O), In at 2.26 Å (6 O)", "Bader_charge_e": 0.6}], "film's_change": {"furthest_move": "O by 1.68 Å", "move_over_0.5_Å": "4 O", "bonds_broken": "3 In–O and 1 Zn–O", "bonds_made": "2 In–O and 1 Zn–O"}, "over_the_lowest_eV": {"r²SCAN": 0.09, "HSE06": 0.07, "DD-PBE0": 0.06, "HISS": 0.0, "HSE06, relaxed": 0.08}, "share_of_the_defect's_time_in_r²SCAN": {"100 °C": "0%", "400 °C": "0%"}}, {"site": "O 81 (In2Ga)", "hydrogen": [{"nearest_O_Å": 1.005, "next_O_Å": 1.59, "between_those_O_Å": 2.58, "nearest_O's_metals": "Zn at 2.07 Å (4 O), In at 2.20 Å (5 O), In at 2.33 Å (5 O)", "Bader_charge_e": 0.63}], "film's_change": {"furthest_move": "O by 0.91 Å", "move_over_0.5_Å": "3 O, 1 Ga and 2 Zn", "bonds_broken": "1 In–O, 1 Ga–O and 2 Zn–O", "bonds_made": "2 In–O, 1 Ga–O and 2 Zn–O"}, "over_the_lowest_eV": {"r²SCAN": 0.11, "HSE06": 0.31, "DD-PBE0": 0.34, "HISS": 0.59}, "share_of_the_defect's_time_in_r²SCAN": {"100 °C": "30%", "400 °C": "40%"}, "notes": ["Converging it again in HSE06 moved an atom by 0.7 Å, to another structure, so that has no value."]}], "lowest_way_across_in_r²SCAN": {"steps": 13, "sites": "O 96 (In2GaZn), O 141 (In3Ga), O 129 (InGa2Zn), O 81 (In2Ga), O 163 (InGa2), O 97 (In2Ga), O 127 (GaZn2), O 97 (In2Ga), O 143 (In4), O 96 (In2GaZn)"}, "limiting_steps": [{"step": "the proton moves to another O", "top": "a saddle", "sites": ["In3Ga", "InGa2Zn"], "H_moves_Å": 2.25, "film's_change": {"furthest_move": "Ga by 0.54 Å", "move_over_0.5_Å": "1 Ga", "bonds_broken": "1 Ga–O", "bonds_made": "1 In–O"}, "hydrogen": [{"nearest_O_Å": 1.176, "next_O_Å": 1.26, "between_those_O_Å": 2.41, "nearest_O's_metals": "Ga at 1.86 Å (4 O), In at 2.14 Å (5 O), Zn at 2.16 Å (4 O)", "Bader_charge_e": 0.61}], "atoms_within_3.5_Å_of_the_moving_H_xyz": "H 0.00 0.00 0.00; O 0.03 -0.47 1.08; O 0.37 0.41 -1.13; Ga 0.50 -1.41 -1.49; In 1.18 1.29 1.48; O -1.19 -1.81 -0.92; Ga -1.59 -1.18 1.67; O -0.37 2.56 0.83; Zn 1.84 -1.63 1.23; In -0.86 1.52 -2.43; O 2.09 -2.07 -0.75; O 2.75 -0.05 1.58; O -2.81 0.18 1.54; O 2.25 2.54 0.09; In -2.45 2.24 0.73", "imaginary_wavenumber_cm⁻¹": 775, "over_the_lowest_site_eV": {"r²SCAN": 1.16, "HSE06": 1.17, "DD-PBE0": 1.18, "HISS": 1.23, "HSE06, relaxed": 1.17}, "prefactor_from_r²SCAN's_lowest_site_THz": {"100 °C": 340.0, "200 °C": 170.0, "300 °C": 110.0, "400 °C": 84.0}, "share_of_the_network's_resistance_in_r²SCAN": {"100 °C": "48%", "400 °C": "38%"}}, {"step": "the proton turns on its O", "top": "a saddle", "sites": ["InGa2Zn"], "H_moves_Å": 1.99, "film's_change": {"furthest_move": "Zn by 1.20 Å", "move_over_0.5_Å": "1 Zn and 1 O", "bonds_broken": "1 Zn–O", "bonds_made": "2 Zn–O"}, "hydrogen": [{"nearest_O_Å": 0.966, "next_O_Å": 1.98, "between_those_O_Å": 2.73, "nearest_O's_metals": "Ga at 1.87 Å (4 O), In at 2.14 Å (6 O)", "Bader_charge_e": 0.57}], "atoms_within_3.5_Å_of_the_moving_H_xyz": "H 0.00 0.00 0.00; O -0.12 0.57 0.77; O -1.11 -0.41 -1.58; Ga -1.89 0.10 1.12; Ga 0.55 0.09 -2.18; Zn 2.42 -0.54 0.58; O 1.33 -2.03 0.95; In 0.96 2.39 0.47; O 2.09 -0.73 -1.46; Zn -1.17 -2.31 -0.81; O 0.63 1.90 -1.92; O -2.36 -1.64 0.72; O 2.72 1.27 0.76; O -1.73 -0.24 2.93; O -2.98 1.52 0.87", "imaginary_wavenumber_cm⁻¹": 354, "over_the_lowest_site_eV": {"r²SCAN": 1.12, "HSE06": 1.24, "DD-PBE0": 1.26, "HISS": 1.38, "HSE06, relaxed": 1.25}, "prefactor_from_r²SCAN's_lowest_site_THz": {"100 °C": 270.0, "200 °C": 260.0, "300 °C": 250.0, "400 °C": 260.0}, "share_of_the_network's_resistance_in_r²SCAN": {"100 °C": "16%", "400 °C": "6%"}, "sets_the_barrier_in": ["HSE06", "HISS", "HSE06, relaxed"]}, {"step": "the proton turns on its O", "top": "a saddle", "sites": ["In2Ga"], "H_moves_Å": 2.47, "film's_change": {"furthest_move": "O by 0.55 Å", "move_over_0.5_Å": "2 O", "bonds_broken": "1 Ga–O"}, "hydrogen": [{"nearest_O_Å": 0.959, "next_O_Å": 2.22, "between_those_O_Å": 2.91, "nearest_O's_metals": "Ga at 1.90 Å (4 O), In at 2.19 Å (6 O)", "Bader_charge_e": 0.53}], "atoms_within_3.5_Å_of_the_moving_H_xyz": "H 0.00 0.00 0.00; O -0.37 0.10 -0.88; In 1.06 0.92 1.67; O -0.97 0.47 1.94; O 2.28 0.50 0.04; Ga 0.88 1.08 -1.91; In -1.47 -1.80 -0.88; O -1.25 -2.48 1.26; Ga -0.87 -1.23 2.67; O 0.96 -1.60 2.51; O -3.20 -0.89 -0.07; In -3.08 0.78 1.08; O 0.66 2.97 1.51; O 1.91 -0.14 -2.83", "imaginary_wavenumber_cm⁻¹": 582, "over_the_lowest_site_eV": {"r²SCAN": 1.38, "HSE06": 1.43, "DD-PBE0": 1.43, "HISS": 1.48, "HSE06, relaxed": 1.42}, "prefactor_from_r²SCAN's_lowest_site_THz": {"100 °C": 430.0, "200 °C": 440.0, "300 °C": 460.0, "400 °C": 490.0}, "share_of_the_network's_resistance_in_r²SCAN": {"100 °C": "0%", "400 °C": "9%"}}, {"step": "the proton moves to another O", "top": "a saddle", "sites": ["In4", "In2GaZn"], "H_moves_Å": 2.07, "film's_change": {"furthest_move": "O by 0.85 Å", "move_over_0.5_Å": "1 O, 1 Zn and 1 In", "bonds_broken": "1 In–O and 1 Zn–O", "bonds_made": "2 In–O and 1 Zn–O"}, "hydrogen": [{"nearest_O_Å": 1.207, "next_O_Å": 1.25, "between_those_O_Å": 2.38, "nearest_O's_metals": "Ga at 2.01 Å (4 O), Zn at 2.16 Å (4 O), In at 2.28 Å (5 O)", "Bader_charge_e": 0.59}], "atoms_within_3.5_Å_of_the_moving_H_xyz": "H 0.00 0.00 0.00; O 1.14 0.23 0.32; O -0.96 -0.78 -0.16; In 0.68 -2.00 0.19; Zn 1.45 1.57 -1.35; Ga 1.04 0.53 2.30; In -2.27 0.08 1.36; O -0.68 0.01 2.68; O -1.98 1.00 -2.14; In -2.44 -0.98 -1.78; O -2.27 2.16 0.65; O 0.60 3.12 -0.72; O 1.38 -2.49 -1.71; O 0.92 -2.38 2.19; O 1.25 2.34 2.21; In -0.31 3.28 1.11", "imaginary_wavenumber_cm⁻¹": 1000, "over_the_lowest_site_eV": {"r²SCAN": 1.16, "HSE06": 1.24, "DD-PBE0": 1.26, "HISS": 1.36, "HSE06, relaxed": 1.19}, "prefactor_from_r²SCAN's_lowest_site_THz": {"100 °C": 8500.0, "200 °C": 3300.0, "300 °C": 1900.0, "400 °C": 1400.0}, "share_of_the_network's_resistance_in_r²SCAN": {"100 °C": "2%", "400 °C": "2%"}, "sets_the_barrier_in": ["r²SCAN", "DD-PBE0"]}], "long-range_barrier_eV": {"r²SCAN": 1.16, "HSE06": 1.24, "DD-PBE0": 1.26, "HISS": 1.38, "HSE06, relaxed": 1.25}, "its_range_across_methods": {"eV": 0.22, "percent_of_their_mean": 17}, "that_barrier_plus_the_lowest_site's_formation_energy_eV": {"r²SCAN": -0.09, "HSE06": 0.08, "DD-PBE0": 0.45, "HISS": 0.5, "HSE06, relaxed": 0.14}, "level_(+1/−1)_between_the_lowest_forms,_with_H⁻_alone_at_−1,_from_the_conduction_edge_eV": {"r²SCAN": 1.2, "HSE06": 1.13, "DD-PBE0": 0.77, "HISS": 0.81, "HSE06, relaxed": 1.08}, "that_level_with_the_lower_of_H⁻_and_a_hydroxyl_beside_two_trapped_electrons_eV": {"r²SCAN": 1.13, "HSE06": 1.0, "DD-PBE0": 0.66, "HISS": 0.8, "HSE06, relaxed": 0.95}, "methods_agree_on_that_one's_sign": true, "note_on_it": "In r²SCAN it rests on a shallow trap, whose electrons the band may take in a larger cell.", "diffusivity": {"100 °C": {"log10_of_D_in_cm²/s": {"r²SCAN": -17.3, "HSE06": -17.0, "DD-PBE0": -17.1, "HISS": -18.5, "HSE06, relaxed": -17.0}, "range_in_decades": 1.5, "log10_of_D_at_the_edge": "the same", "proton's_over_deuteron's_in_r²SCAN": 2.4}, "200 °C": {"log10_of_D_in_cm²/s": {"r²SCAN": -14.3, "HSE06": -13.8, "DD-PBE0": -13.8, "HISS": -14.7, "HSE06, relaxed": -13.7}, "range_in_decades": 1.0, "log10_of_D_at_the_edge": "the same", "proton's_over_deuteron's_in_r²SCAN": 2.0}, "300 °C": {"log10_of_D_in_cm²/s": {"r²SCAN": -12.3, "HSE06": -11.7, "DD-PBE0": -11.7, "HISS": -12.3, "HSE06, relaxed": -11.7}, "range_in_decades": 0.7, "log10_of_D_at_the_edge": "the same", "proton's_over_deuteron's_in_r²SCAN": 1.8}, "400 °C": {"log10_of_D_in_cm²/s": {"r²SCAN": -10.9, "HSE06": -10.2, "DD-PBE0": -10.2, "HISS": -10.6, "HSE06, relaxed": -10.2}, "range_in_decades": 0.7, "log10_of_D_at_the_edge": "the same", "proton's_over_deuteron's_in_r²SCAN": 1.6}}, "Arrhenius_fit_of_D": {"activation_energy_eV": {"r²SCAN": 1.07, "HSE06": 1.12, "DD-PBE0": 1.15, "HISS": 1.32, "HSE06, relaxed": 1.13}, "log10_of_D0_in_cm²/s": {"r²SCAN": -2.9, "HSE06": -1.8, "DD-PBE0": -1.6, "HISS": -0.7, "HSE06, relaxed": -1.7}}, "notes": ["The defect was undone at 45 minima of charge +1, and the film gained under 0.05 eV at each.", "At 1 of the converged sites and tops the run in relaxed HSE06 failed or moved away, so the HSE06 single point stands in, plus the others' mean change on relaxing."], "run_times": ["rough r²SCAN relaxations of a search, in our DFT code, 49 runs (171 atoms): 39 to 198 s each on 4 vCPUs (AMD EPYC, Intel Xeon).", "rough r²SCAN searches for saddles, from guesses or nudged elastic bands, with their descents, in our DFT code, 120 runs (172 atoms): 545 to 3,914 s each on 4 vCPUs (AMD EPYC, Intel Xeon).", "rough r²SCAN searches for saddles, from guesses or nudged elastic bands, with their descents, in our DFT code, 11 runs (172 atoms): 76 to 867 s each on 8 vCPUs (AMD EPYC, Intel Xeon).", "rough r²SCAN relaxations of a search, in our DFT code, 2 runs (171 atoms): 31 to 35 s each on 8 vCPUs (AMD EPYC).", "r²SCAN relaxation and single point, in our DFT code, 6 runs (172 atoms): 12 to 20 s each on one H200.", "single points in HSE06, DD-PBE0, HISS, with the search for lower states, in our DFT code, 14 runs (172 atoms): 38 to 64 s each on one H200.", "HSE06 relaxation and single point, in our DFT code, 6 runs (172 atoms): 22 to 32 s each on one H200.", "the whole cell's rough r²SCAN force constants, by finite differences, in our DFT code, 15 runs (172 atoms): 129 to 171 s each on one H200.", "single points in HSE06, DD-PBE0, HISS, with the search for lower states, in our DFT code (172 atoms): 51 s on one H100.", "r²SCAN saddle search and single point, in our DFT code, 9 runs (172 atoms): 14 to 22 s each on one H200.", "HSE06 saddle search and single point, in our DFT code, 8 runs (172 atoms): 29 to 45 s each on one H200.", "HSE06 saddle search and single point, in our DFT code (172 atoms): 34 s on one H100.", "the molecule H₂ in each method, in our DFT code (2 atoms): 179 s on 8 vCPUs (AMD EPYC)."]}